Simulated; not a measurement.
{"film": "amorphous Ga–Zn oxide (Ga:Zn = 2:1)", "defect": "an oxygen vacancy", "method": "Plane-wave PAW DFT in VASP 6.6.1, with the potentials In_d, Ga_d_GW, Zn, O and H, at 450 eV, in a periodic amorphous cell of about 72 metal atoms, made self-consistent at the one k-point (¼, ¼, ¼). Each run begins with a rough one in PBEsol, which in a charged cell gives a BRMIX warning, as it starts from neutral atoms. Every run is a single point at a structure that r²SCAN relaxed in our DFT code, in a cell that a learned potential had quenched. A defect's structure is a minimum from a search about one site. It needn't be the lowest there, nor its charge the stable one. The cell has one defect for about 100 O, and a uniform background cancels any charge. Its O are matched to the perfect film's by the least movement, which also names any vacant site, and a distance from the defect is from the nearest of that site and its H. r²SCAN and LAK are meta-GGAs, and HSE06 is a screened hybrid. A quadrupole coupling, as NMR sees it, is C_Q = eQV_zz/h, where V_zz is the largest principal value in size of the electric field gradient at the nucleus, with the atoms at rest and no spin. η is that tensor's asymmetry, from 0 to 1, and near 1 the sign of C_Q means little. Q is 2.85783 for ²H, −25.58 for ¹⁷O, 772 for ¹¹⁵In, 107 for ⁷¹Ga and 122 for ⁶⁷Zn, in mb (Pyykkö, Mol. Phys. 116, 1328, 2018), the last good to 8%. The cores are frozen, so their polarisation is left out. The atoms described are any H, any hydroxyl's O, the nearest metal to any H on metal and, where electrons are trapped, the nearby metal or pair of metals whose spheres gain most s electrons in r²SCAN. Beside an H, those must also match the metals that hold the electrons in our DFT code. If that leaves no O or no metal, the most changed one is added, which is that within 4 Å whose 1s level the defect moves most, up or down. In, Ga and Zn count as bonded to O within 2.65, 2.35 and 2.5 Å, and to H within 2.45, 2.2 and 2.25, and H to O within 1.3.", "film's_making": "The film is modelled by 8 cubic, periodic and stoichiometric cells of 168 atoms, with no surface and no hydrogen of their own. A learned potential cooled each from a melt, at 10 K/ps from 1,900 to 700 K, at no pressure. r²SCAN relaxed the cells to zero pressure, though a cube keeps a shear stress of about 1 GPa, and aged them: it put a vacancy (neutral, and +2) or a proton at each O, or a hydride beside each metal atom, relaxed, undid that and relaxed again, and kept any form that was over 0.04 eV lower with no O–O or metal–metal bond. A wider search can still find lower ones. A sputtered or ALD film isn't made so, and its structure may differ.", "known_errors": "Against PySCF's r²SCAN with all electrons in 11 small molecules, the gradients at In, Ga and Zn were on average 10 to 12% too small with the usual potentials, and 2 to 4% with semicore ones, which free the next s and p shells. With either they were about 4% too small at O, and 3% too large at H. In four cells of amorphous InGaZnO₄, semicore potentials raised In's by 10%, Ga's by 9% and Zn's by 4%. No value here is corrected for that. In five defects' cells with the usual potentials, a cutoff of 600 eV or four k-points moved an element's in r²SCAN by under 1% on average. No larger cell was tried, and no second code has repeated a film.", "lab_check": "Against seven measured couplings of Zn, Ga and O in crystalline oxides and hydroxides, r²SCAN's median miss was 20%, which misses our bar of 15%, LAK's 20% and HSE06's 18%. r²SCAN's were 20 to 26% too small at three Ga, 43% at the one Zn, and up to 17% too large at three O. With semicore potentials, which we tried afterwards, its median miss was 18%. We found none at In or H, or in a film.", "series": "Quadrupole couplings: oxygen vacancies in amorphous Ga–Zn oxide (Ga:Zn = 2:1)", "cell": {"name": "cell 2, site 126", "atoms_with_no_defect": "Ga48 Zn24 O96", "side_Å": 12.77, "film's_density_g/cm³": 5.08}, "charge": "0", "metals_about_the_vacant_site_in_the_perfect_film": "Ga2Zn2", "atoms_within_4_Å_of_the_defect_or_described_below,_by_their_numbers_in_this_cell,_xyz_in_Å": "the vacant site: 0.00 0.00 0.00; Ga 24: -0.76 1.15 0.24; Ga 8: -0.69 -1.35 -0.43; Zn 54: 1.39 -0.25 1.57; O 127: 2.32 -0.12 -0.10; O 136: 0.39 1.68 1.79; Zn 63: 1.80 0.35 -1.85; O 83: -0.51 2.57 -0.86; O 131: 0.56 -2.70 0.01; O 144: -2.04 -1.89 0.83; O 122: -2.51 1.08 1.04; O 101: 0.32 0.53 -3.05; O 121: 0.55 -1.57 2.70; O 119: -1.46 -2.06 -1.99; Ga 20: -2.91 -0.56 1.76; Zn 48: -1.11 -0.60 -3.35; Ga 43: 0.45 -3.15 1.76; Ga 0: 2.10 2.49 1.75; O 106: 2.93 0.85 2.25; Zn 71: 1.23 3.55 -1.18", "nuclei": [{"nucleus": "¹⁷O of atom 127", "is": "the most changed O within 4 Å", "neighbours_(and_how_many_O_each_metal_has)": "Zn at 1.88 Å (4 O), Zn at 1.91 Å (4 O), Zn at 1.95 Å (5 O)", "from_the_defect_Å": 2.32, "in_the_perfect_film": "Zn at 1.96 Å (5 O), Zn at 1.98 Å (5 O), Ga at 2.00 Å (4 O), Zn at 2.02 Å (4 O)", "moved_from_there_Å": 0.59, "in_the_perfect_film_in_r²SCAN": {"C_Q_MHz": 3.3, "η": 0.27}, "C_Q_MHz": {"r²SCAN": 5.13, "LAK": 4.83, "HSE06": 5.29}, "η": {"r²SCAN": 0.41, "LAK": 0.43, "HSE06": 0.39}}, {"nucleus": "⁷¹Ga of atom 24", "is": "a metal with a share of the trapped electrons", "neighbours": "O at 1.81, 1.93 and 1.99 Å; nearest metal Ga at 2.59 Å", "from_the_defect_Å": 1.4, "in_the_perfect_film": "O at 1.80, 1.88, 1.88 and 1.90 Å; nearest metal Zn at 3.04 Å", "moved_from_there_Å": 0.54, "s_electrons_gained_in_r²SCAN": 0.09, "in_the_perfect_film_in_r²SCAN": {"C_Q_MHz": -16.0, "η": 0.65}, "C_Q_MHz": {"r²SCAN": -24.0, "LAK": -24.9, "HSE06": -25.1}, "η": {"r²SCAN": 0.56, "LAK": 0.58, "HSE06": 0.56}}, {"nucleus": "⁷¹Ga of atom 8", "is": "a metal with a share of the trapped electrons", "neighbours": "O at 1.88, 1.89 and 1.92 Å; nearest metal Ga at 2.59 Å", "from_the_defect_Å": 1.58, "in_the_perfect_film": "O at 1.82, 1.83, 1.85 and 1.87 Å; nearest metal Ga at 3.00 Å", "moved_from_there_Å": 0.3, "s_electrons_gained_in_r²SCAN": 0.08, "in_the_perfect_film_in_r²SCAN": {"C_Q_MHz": -16.5, "η": 0.73}, "C_Q_MHz": {"r²SCAN": -19.8, "LAK": -21.3, "HSE06": -20.8}, "η": {"r²SCAN": 0.7, "LAK": 0.66, "HSE06": 0.69}}], "other_atoms_within_4_Å": {"columns": "the atom (and its neighbours), its distance from the defect in Å, C_Q in MHz in the perfect film in r²SCAN, the same here in r²SCAN, LAK and HSE06, and η here in r²SCAN", "rows": ["Zn 54 (4 O) 2.11 26.3 -25.9 -26.2 -27.2 0.87", "O 136 (Ga2Zn2, was Ga2Zn) 2.49 4.46 4.12 3.89 4.24 0.91", "Zn 63 (4 O, was 5 O) 2.61 -28.1 -28.3 -28.6 -30.0 0.71", "O 83 (Ga2Zn) 2.76 6.24 6.29 5.96 6.47 0.35", "O 131 (Ga2Zn) 2.76 5.36 5.90 5.55 6.09 0.39", "O 144 (Ga3) 2.90 5.77 5.42 5.10 5.58 0.25", "O 122 (Ga3) 2.93 5.78 5.77 5.35 5.99 0.19", "O 101 (Zn3) 3.12 5.22 5.05 4.73 5.18 0.24", "O 121 (Ga2Zn) 3.17 5.41 5.21 4.81 5.40 0.24", "O 119 (Ga3Zn) 3.21 -3.51 -3.41 -3.26 -3.51 0.76", "Ga 20 (4 O) 3.44 -8.1 -8.6 -8.6 -9.0 0.91", "Zn 48 (4 O) 3.58 31.2 29.6 29.9 29.9 0.47", "Ga 43 (4 O) 3.64 17.5 17.4 17.3 18.1 0.59", "Ga 0 (4 O) 3.70 27.8 30.0 30.1 31.0 0.49", "O 106 (Ga2Zn2) 3.80 2.58 2.25 2.13 2.38 0.91", "Zn 71 (4 O) 3.94 8.4 8.7 9.1 9.1 0.63"]}, "run_times": ["r²SCAN ground state, with core levels and field gradients, in VASP, 2 runs (167 to 168 atoms): 451 to 1,046 s each on 16 vCPUs (AMD EPYC, Intel Xeon).", "LAK ground state, with core levels and field gradients, in VASP (167 atoms): 536 s on 16 vCPUs (AMD EPYC).", "HSE06 ground state, with core levels and field gradients, in VASP (167 atoms): 3,087 s on 16 vCPUs (Intel Xeon)."]}